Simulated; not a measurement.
{"formula": "K2B4O5(OH)4", "space_group": "Pbcn", "property": "band gap", "method": {"name": "HSE06, without phonons or spin–orbit coupling, but for the values that name the coupling", "program": "dft"}, "values": {"band_gap_eV": 7.03, "gap_type": "direct", "valence_top_at": "Γ", "conduction_bottom_at": "Γ", "least_direct_gap_eV": 7.03, "band_gap_with_spin_orbit_eV": 7.03}, "structure": {"cell": {"a": 10.156, "b": 6.635, "c": 12.129}, "sites": [["K", "8d", 0.1398, 0.1585, 0.0683], ["H", "8d", 0.0856, 0.3341, 0.4998], ["H", "8d", 0.146, 0.1433, 0.8071], ["B", "8d", 0.0467, 0.3719, 0.659], ["B", "8d", 0.1676, 0.4604, 0.3083], ["O", "4c", 0, 0.7547, 0.25], ["O", "8d", 0.0604, 0.5142, 0.8758], ["O", "8d", 0.0855, 0.2496, 0.5657], ["O", "8d", 0.1625, 0.4929, 0.6987], ["O", "8d", 0.2211, 0.1175, 0.8563]], "relaxed_in": "r²SCAN", "starting_structure": "a measured one from the Crystallography Open Database"}, "ground_state": {"method": "r²SCAN", "program": "dft", "energy_above_hull_meV_per_atom": 0, "band_gap_eV": 5.86, "magnetic_order": "none"}, "notes_on_the_results": {"notes": ["Spin–orbit coupling doesn't change the gap in r²SCAN on this structure, and so is taken not to change HSE06's."], "on_the_method": {"known_error": "In our tests on 19 crystals other than halides to which it gave over 6 eV, HSE06 missed the measured gap, mostly an edge of absorption, by 0.65 eV on average, and was usually too narrow."}}, "run_times": {"this_property": ["HSE06 single point with band energies (76 atoms, 12 k-points, bands at 6 k-points): 43 s on 32 vCPUs (AMD EPYC).", "r²SCAN+SOC single point with band energies (76 atoms, 12 k-points, with a search for the band edges over many further k-points): 54 s on 16 vCPUs (AMD EPYC).", "Together these used 37 vCPU-minutes.", "Of these, the runs added for a study of the band edges with spin–orbit coupling (methods run: r²SCAN+SOC) used 14 vCPU-minutes.", "A calculation may also rest on runs that weren't added for it."]}}